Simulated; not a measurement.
{"series": "Ta on Ga in α-Ga₂O₃", "what_changes": "the dopant's concentration, and with it the shape of its ordered array", "about": "These values are gathered from the members' own records, and the series may have further members that aren't given here. A pair of members is compared in the methods that have both. The methods disagree on it if two put it in opposite orders, each by more than any stated margin, and it's otherwise too close to tell if one is within that margin. Signs are counted likewise. A percentage is null where the mean size is within the margin. Agreement between methods doesn't show that they're right.", "quantities": [{"quantity": "free electrons for each dopant, with holes negative", "methods_and_checks": ["Plane-wave PAW calculations in VASP 6.6.1 (our patched build) of ordered supercells with the undoped lattice, on r²SCAN's structures (with rVV10 in a layered host), with no spin–orbit coupling. Our own script unfolds their bands onto the host's."], "members": [{"member": "1.56% of the Ga sites (6.5×10²⁰ cm⁻³)", "note": "It lowers its site's symmetry to the point group 1. Another site or form lies close, and the other methods might prefer it. In r²SCAN, TASK and LAK it has a moment. In TASK its free carriers couldn't be counted reliably.", "r²SCAN": 1.0, "LAK": 1.0}, {"member": "3.12% of the Ga sites (1.3×10²¹ cm⁻³)", "note": "It lowers its site's symmetry to the point group 1. Another site or form lies close, and the other methods might prefer it. In r²SCAN, TASK and LAK it has a moment. In TASK its own states pin the Fermi level, so its carriers are a rough estimate, which is very sensitive to its bonds and the k-mesh. In TASK it mixes so much with the band that its mass is rough.", "r²SCAN": 1.0, "TASK": 0.59, "LAK": 1.0}, {"member": "6.25% of the Ga sites (2.6×10²¹ cm⁻³)", "note": "In HSE06, r²SCAN, TASK and LAK it has a moment. In HSE06, r²SCAN, TASK and LAK its own states pin the Fermi level, so its carriers are a rough estimate, which is very sensitive to its bonds and the k-mesh.", "HSE06": 0.09, "r²SCAN": 0.31, "TASK": 0.1, "LAK": 0.2}], "agreement": {"margin": 0.15, "all methods": {"on_each_member's_sign": {"agree": 2, "disagree": 0, "too_close_to_tell": 1}, "on_each_pair's_order": {"agree": 2, "disagree": 0, "too_close_to_tell": 1}}, "LAK against r²SCAN": {"on_each_member's_sign": {"agree": 3, "disagree": 0}, "on_each_pair's_order": {"agree": 2, "disagree": 0, "too_close_to_tell": 1}, "mean_difference": -0.0367, "mean_absolute_difference_as_percent_of_the_mean_size": 4.8, "mean_absolute_difference_in_changes_between_members_as_percent_of_their_mean_size": 15.9}, "TASK against r²SCAN": {"on_each_member's_sign": {"agree": 1, "disagree": 0, "too_close_to_tell": 1}, "on_each_pair's_order": {"agree": 1, "disagree": 0}, "mean_difference": -0.31, "mean_absolute_difference_as_percent_of_the_mean_size": 47.3, "mean_absolute_difference_in_changes_between_members_as_percent_of_their_mean_size": 29.0}}}, {"quantity": "the change in the gap between the host's band edges, at the undoped lattice, in eV", "methods_and_checks": ["Plane-wave PAW calculations in VASP 6.6.1 (our patched build) of ordered supercells with the undoped lattice, on r²SCAN's structures (with rVV10 in a layered host), with no spin–orbit coupling. Our own script unfolds their bands onto the host's. None of these functionals has the carriers' dynamical screening, which narrows a real doped crystal's gap, and only the hybrid has part of their exchange. The gap's narrowing by carriers missed our check: for Si in β-Ga₂O₃ and Zn in GaAs, HSE06 gave only about 12% of that inferred from measurements, and the meta-GGAs about 5%. For 11 isovalent dopants in tetrahedral hosts and In₂O₃, HSE06's change of gap, with the lattice free, always had the measured sign, and a median error of 0.02 eV, or 18% (15 to 34% in the meta-GGAs). It missed our check on the differences between one host's dopants. The array's shape matters. For 147 dopants in two shapes of cell, scaled to one concentration, r²SCAN's change of gap differed by a median of 0.012 eV (28% of it), and for one in ten by over 0.04 eV, or more than its own size. The edges are the host's own, at 0.45 of the way from Γ to X and at Γ, and each is the mean of any states that the dopant splits, at one k-point of the cell. Its own states, a split-off one or another valley may lie further into the gap."], "members": [{"member": "1.56% of the Ga sites (6.5×10²⁰ cm⁻³)", "note": "It lowers its site's symmetry to the point group 1. Another site or form lies close, and the other methods might prefer it. In r²SCAN, TASK and LAK it has a moment. In TASK its free carriers couldn't be counted reliably.", "r²SCAN": 0.044, "TASK": 0.036, "LAK": 0.043}, {"member": "3.12% of the Ga sites (1.3×10²¹ cm⁻³)", "note": "It lowers its site's symmetry to the point group 1. Another site or form lies close, and the other methods might prefer it. In r²SCAN, TASK and LAK it has a moment. In TASK its own states pin the Fermi level, so its carriers are a rough estimate, which is very sensitive to its bonds and the k-mesh. In TASK it mixes so much with the band that its mass is rough.", "r²SCAN": 0.098, "TASK": 0.092, "LAK": 0.097}, {"member": "6.25% of the Ga sites (2.6×10²¹ cm⁻³)", "note": "In HSE06, r²SCAN, TASK and LAK it has a moment. In HSE06, r²SCAN, TASK and LAK its own states pin the Fermi level, so its carriers are a rough estimate, which is very sensitive to its bonds and the k-mesh.", "HSE06": 0.236, "r²SCAN": 0.253, "TASK": 0.245, "LAK": 0.257}], "agreement": {"margin": 0.01, "all methods": {"on_each_member's_sign": {"agree": 3, "disagree": 0}, "on_each_pair's_order": {"agree": 3, "disagree": 0}}, "TASK against r²SCAN": {"on_each_member's_sign": {"agree": 3, "disagree": 0}, "on_each_pair's_order": {"agree": 3, "disagree": 0}, "mean_difference": -0.00733, "mean_absolute_difference_as_percent_of_the_mean_size": 5.6, "mean_absolute_difference_in_changes_between_members_as_percent_of_their_mean_size": 1.0}, "LAK against r²SCAN": {"on_each_member's_sign": {"agree": 3, "disagree": 0}, "on_each_pair's_order": {"agree": 3, "disagree": 0}, "mean_difference": 0.000667, "mean_absolute_difference_as_percent_of_the_mean_size": 1.5, "mean_absolute_difference_in_changes_between_members_as_percent_of_their_mean_size": 2.4}}}, {"quantity": "the change in the gap once the lattice is free, in eV", "methods_and_checks": ["Plane-wave PAW calculations in VASP 6.6.1 (our patched build) of ordered supercells with the undoped lattice, on r²SCAN's structures (with rVV10 in a layered host), with no spin–orbit coupling. Our own script unfolds their bands onto the host's. None of these functionals has the carriers' dynamical screening, which narrows a real doped crystal's gap, and only the hybrid has part of their exchange. The gap's narrowing by carriers missed our check: for Si in β-Ga₂O₃ and Zn in GaAs, HSE06 gave only about 12% of that inferred from measurements, and the meta-GGAs about 5%. For 11 isovalent dopants in tetrahedral hosts and In₂O₃, HSE06's change of gap, with the lattice free, always had the measured sign, and a median error of 0.02 eV, or 18% (15 to 34% in the meta-GGAs). It missed our check on the differences between one host's dopants. The array's shape matters. For 147 dopants in two shapes of cell, scaled to one concentration, r²SCAN's change of gap differed by a median of 0.012 eV (28% of it), and for one in ten by over 0.04 eV, or more than its own size. The edges are the host's own, at 0.45 of the way from Γ to X and at Γ, and each is the mean of any states that the dopant splits, at one k-point of the cell. Its own states, a split-off one or another valley may lie further into the gap. To that is added the undoped host's change of gap, in r²SCAN, under the strain that would free the doped cell."], "members": [{"member": "1.56% of the Ga sites (6.5×10²⁰ cm⁻³)", "note": "It lowers its site's symmetry to the point group 1. Another site or form lies close, and the other methods might prefer it. In r²SCAN, TASK and LAK it has a moment. In TASK its free carriers couldn't be counted reliably.", "r²SCAN": -0.052, "TASK": -0.06, "LAK": -0.053}, {"member": "3.12% of the Ga sites (1.3×10²¹ cm⁻³)", "note": "It lowers its site's symmetry to the point group 1. Another site or form lies close, and the other methods might prefer it. In r²SCAN, TASK and LAK it has a moment. In TASK its own states pin the Fermi level, so its carriers are a rough estimate, which is very sensitive to its bonds and the k-mesh. In TASK it mixes so much with the band that its mass is rough.", "r²SCAN": -0.091, "TASK": -0.098, "LAK": -0.093}, {"member": "6.25% of the Ga sites (2.6×10²¹ cm⁻³)", "note": "In HSE06, r²SCAN, TASK and LAK it has a moment. In HSE06, r²SCAN, TASK and LAK its own states pin the Fermi level, so its carriers are a rough estimate, which is very sensitive to its bonds and the k-mesh.", "HSE06": -0.047, "r²SCAN": -0.03, "TASK": -0.038, "LAK": -0.026}], "agreement": {"margin": 0.01, "all methods": {"on_each_member's_sign": {"agree": 3, "disagree": 0}, "on_each_pair's_order": {"agree": 3, "disagree": 0}}, "TASK against r²SCAN": {"on_each_member's_sign": {"agree": 3, "disagree": 0}, "on_each_pair's_order": {"agree": 3, "disagree": 0}, "mean_difference": -0.00767, "mean_absolute_difference_as_percent_of_the_mean_size": 13.3, "mean_absolute_difference_in_changes_between_members_as_percent_of_their_mean_size": 1.6}, "LAK against r²SCAN": {"on_each_member's_sign": {"agree": 3, "disagree": 0}, "on_each_pair's_order": {"agree": 3, "disagree": 0}, "mean_difference": 0.000333, "mean_absolute_difference_as_percent_of_the_mean_size": 4.0, "mean_absolute_difference_in_changes_between_members_as_percent_of_their_mean_size": 9.8}}}, {"quantity": "the Fermi level's depth into the conduction band, in eV", "methods_and_checks": ["Plane-wave PAW calculations in VASP 6.6.1 (our patched build) of ordered supercells with the undoped lattice, on r²SCAN's structures (with rVV10 in a layered host), with no spin–orbit coupling. Our own script unfolds their bands onto the host's. The rise of the absorption edge, or of the Fermi level over the valence edge, missed our check: for 10 donors in oxides and GaN, HSE06's was always above the measured one, by a median of 0.24 eV, or 82%, and the meta-GGAs' by 0.23 to 0.29 eV. It had the right order in 39 of the 41 pairs of one lab's samples that differ by over 0.05 eV. Between two shapes of cell, for 120 donors and acceptors in r²SCAN, the dopant's effect on the Fermi level differed by a median of 0.006 eV (2% of its depth), and for one in ten by over 0.04 eV (9%). Its effect on the mass differed by under 4% of the mass for nine in ten."], "members": [{"member": "1.56% of the Ga sites (6.5×10²⁰ cm⁻³)", "note": "It lowers its site's symmetry to the point group 1. Another site or form lies close, and the other methods might prefer it. In r²SCAN, TASK and LAK it has a moment. In TASK its free carriers couldn't be counted reliably.", "r²SCAN": 0.869, "LAK": 0.852}, {"member": "3.12% of the Ga sites (1.3×10²¹ cm⁻³)", "note": "It lowers its site's symmetry to the point group 1. Another site or form lies close, and the other methods might prefer it. In r²SCAN, TASK and LAK it has a moment. In TASK its own states pin the Fermi level, so its carriers are a rough estimate, which is very sensitive to its bonds and the k-mesh. In TASK it mixes so much with the band that its mass is rough.", "TASK": 0.876}, {"member": "6.25% of the Ga sites (2.6×10²¹ cm⁻³)", "note": "In HSE06, r²SCAN, TASK and LAK it has a moment. In HSE06, r²SCAN, TASK and LAK its own states pin the Fermi level, so its carriers are a rough estimate, which is very sensitive to its bonds and the k-mesh.", "HSE06": 0.455, "r²SCAN": 0.926, "TASK": 0.478, "LAK": 0.712}], "agreement": {"margin": 0.03, "all methods": {"on_each_member's_sign": {"agree": 2, "disagree": 0}, "on_each_pair's_order": {"agree": 0, "disagree": 1}}, "LAK against r²SCAN": {"on_each_member's_sign": {"agree": 2, "disagree": 0}, "on_each_pair's_order": {"agree": 0, "disagree": 1}, "mean_difference": -0.116, "mean_absolute_difference_as_percent_of_the_mean_size": 12.9, "mean_absolute_difference_in_changes_between_members_as_percent_of_their_mean_size": 345.6}}}, {"quantity": "the electrons' optical mass, in free electron masses", "methods_and_checks": ["Plane-wave PAW calculations in VASP 6.6.1 (our patched build) of ordered supercells with the undoped lattice, on r²SCAN's structures (with rVV10 in a layered host), with no spin–orbit coupling. Our own script unfolds their bands onto the host's. The masses missed our check against measured plasma energies: for 10 pairs of host and dopant, HSE06's median error was 32%, and the meta-GGAs' 19 to 34%. In HSE06, Mo in In₂O₃ got no mass, and counts as a miss. P in Ge was within 1%, Sn in In₂O₃ about 10% too light, C in GaAs 45% too heavy, and Nb in SrTiO₃ 65% too light. Two labs' masses for Al in ZnO themselves differ by a factor of 1.8. Between two shapes of cell, for 120 donors and acceptors in r²SCAN, the dopant's effect on the Fermi level differed by a median of 0.006 eV (2% of its depth), and for one in ten by over 0.04 eV (9%). Its effect on the mass differed by under 4% of the mass for nine in ten."], "members": [{"member": "1.56% of the Ga sites (6.5×10²⁰ cm⁻³)", "note": "It lowers its site's symmetry to the point group 1. Another site or form lies close, and the other methods might prefer it. In r²SCAN, TASK and LAK it has a moment. In TASK its free carriers couldn't be counted reliably.", "r²SCAN": 0.381, "LAK": 0.384}, {"member": "3.12% of the Ga sites (1.3×10²¹ cm⁻³)", "note": "It lowers its site's symmetry to the point group 1. Another site or form lies close, and the other methods might prefer it. In r²SCAN, TASK and LAK it has a moment. In TASK its own states pin the Fermi level, so its carriers are a rough estimate, which is very sensitive to its bonds and the k-mesh. In TASK it mixes so much with the band that its mass is rough.", "TASK": 0.445}, {"member": "6.25% of the Ga sites (2.6×10²¹ cm⁻³)", "note": "In HSE06, r²SCAN, TASK and LAK it has a moment. In HSE06, r²SCAN, TASK and LAK its own states pin the Fermi level, so its carriers are a rough estimate, which is very sensitive to its bonds and the k-mesh.", "r²SCAN": 0.427}]}, {"quantity": "the electrons' optical mass over that of the undoped host's rigid bands with as many, less one, in %", "methods_and_checks": ["Plane-wave PAW calculations in VASP 6.6.1 (our patched build) of ordered supercells with the undoped lattice, on r²SCAN's structures (with rVV10 in a layered host), with no spin–orbit coupling. Our own script unfolds their bands onto the host's. Between two shapes of cell, for 120 donors and acceptors in r²SCAN, the dopant's effect on the Fermi level differed by a median of 0.006 eV (2% of its depth), and for one in ten by over 0.04 eV (9%). Its effect on the mass differed by under 4% of the mass for nine in ten."], "members": [{"member": "1.56% of the Ga sites (6.5×10²⁰ cm⁻³)", "note": "It lowers its site's symmetry to the point group 1. Another site or form lies close, and the other methods might prefer it. In r²SCAN, TASK and LAK it has a moment. In TASK its free carriers couldn't be counted reliably.", "r²SCAN": 2.0, "LAK": 2.0}, {"member": "3.12% of the Ga sites (1.3×10²¹ cm⁻³)", "note": "It lowers its site's symmetry to the point group 1. Another site or form lies close, and the other methods might prefer it. In r²SCAN, TASK and LAK it has a moment. In TASK its own states pin the Fermi level, so its carriers are a rough estimate, which is very sensitive to its bonds and the k-mesh. In TASK it mixes so much with the band that its mass is rough.", "TASK": 12.0}, {"member": "6.25% of the Ga sites (2.6×10²¹ cm⁻³)", "note": "In HSE06, r²SCAN, TASK and LAK it has a moment. In HSE06, r²SCAN, TASK and LAK its own states pin the Fermi level, so its carriers are a rough estimate, which is very sensitive to its bonds and the k-mesh.", "r²SCAN": 9.0}]}, {"quantity": "the lattice's mean linear strain over the dopants' density, in Å³", "methods_and_checks": [{"for": ["1.56% of the Ga sites (6.5×10²⁰ cm⁻³)", "3.12% of the Ga sites (1.3×10²¹ cm⁻³)"], "about": "r²SCAN in VASP 6.6.1 (our patched build): the stress of an ordered supercell, relaxed at the undoped lattice, over the host's stiffness. Against measured lattices, for 17 dopants in Si, Ge, diamond, GaAs, GaSb and two oxides, the median error in the strain over the dopants' density was 0.25 Å³, or 9%, with every sign right, which passed our check. In those oxides, Nb's in SrTiO₃ was 1% too large, and Sn's in In₂O₃ 37% too small. It has no layered host."}, {"for": ["6.25% of the Ga sites (2.6×10²¹ cm⁻³)"], "about": "r²SCAN in VASP 6.6.1 (our patched build): the stress of an ordered supercell, relaxed at the undoped lattice, over the host's stiffness. Against measured lattices, for 17 dopants in Si, Ge, diamond, GaAs, GaSb and two oxides, the median error in the strain over the dopants' density was 0.25 Å³, or 9%, with every sign right, which passed our check. In those oxides, Nb's in SrTiO₃ was 1% too large, and Sn's in In₂O₃ 37% too small. It has no layered host. "}], "members": [{"member": "1.56% of the Ga sites (6.5×10²⁰ cm⁻³)", "note": "It lowers its site's symmetry to the point group 1. Another site or form lies close, and the other methods might prefer it. In r²SCAN, TASK and LAK it has a moment. In TASK its free carriers couldn't be counted reliably.", "r²SCAN": 4.4}, {"member": "3.12% of the Ga sites (1.3×10²¹ cm⁻³)", "note": "It lowers its site's symmetry to the point group 1. Another site or form lies close, and the other methods might prefer it. In r²SCAN, TASK and LAK it has a moment. In TASK its own states pin the Fermi level, so its carriers are a rough estimate, which is very sensitive to its bonds and the k-mesh. In TASK it mixes so much with the band that its mass is rough.", "r²SCAN": 4.34}, {"member": "6.25% of the Ga sites (2.6×10²¹ cm⁻³)", "note": "In HSE06, r²SCAN, TASK and LAK it has a moment. In HSE06, r²SCAN, TASK and LAK its own states pin the Fermi level, so its carriers are a rough estimate, which is very sensitive to its bonds and the k-mesh.", "r²SCAN": 3.25}]}]}